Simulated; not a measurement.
{"formula": "Pd6SiBi2", "space_group": "Immm", "property": "orbital make-up of the electronic states", "method": {"name": "r²SCAN, with Löwdin's projections of the states", "program": "our DFT code", "known_error": "In our tests on 61 crystals, our DFT code and VASP agreed within 0.05 eV on a centre and 1 point on a share nine times in ten, but another choice of orbitals often changes a share by 10 to 60% of itself, and typically moves a centre by 0.1 eV, or by 0.3 for an early metal's d and 0.7 for a metal's p."}, "notes": ["Our DFT code projects the states on free atoms' orbitals, made orthogonal by Löwdin's method, and our own script averages over energy, so counts and shares are approximate.", "A shell's centre is the mean energy of the middle 80% of its filled states, over all its element's atoms, and its marks are the means around their 10% and 90% points. Its count includes its share of the bonds, so a formally empty shell has one too.", "Energies are from the Fermi level, and states are counted down to −12 eV, or −17 for Si 3p, Bi 6s and Bi 6p. A shell may have gaps between its marks, so its centre is a mean and needn't be a level. Weight in a distant band can pull a mark far out, and the centre too.", "Densities of states are of both spins, and are converged to about 5%, except beside narrow peaks and in dips. Those at the Fermi level are averaged over about 0.1 eV, so beside a steep edge they take in its tail.", "The rest of the states lies in shells that aren't named, such as most elements' outer s, or in no orbital, as between the atoms. Most metals' empty p shells aren't projected on, so their neighbours' counts and shares take in part of that weight.", "These states are calculated without spin–orbit coupling, which would split Bi 6p."], "values": {"filled_shells": {"Pd 4d": {"electrons_per_atom": 9.3, "centre_eV": -3.26, "lower_mark_eV": -5.2, "upper_mark_eV": -1.8}, "Si 3p": {"electrons_per_atom": 2.7, "centre_eV": -4.55, "lower_mark_eV": -6.1, "upper_mark_eV": -1.0}, "Bi 6s": {"electrons_per_atom": 1.8, "centre_eV": -11.38, "lower_mark_eV": -12.4, "upper_mark_eV": -4.5}, "Bi 6p": {"electrons_per_atom": 3.1, "centre_eV": -3.72, "lower_mark_eV": -5.6, "upper_mark_eV": -0.7}}, "states_at_the_fermi_level_per_eV_per_atom": 0.33, "mean_states_per_eV_per_atom_in_ranges_from_the_fermi_level": {"−1.5 to 0 eV": 0.42, "−0.3 to 0 eV": 0.31, "0 to 0.3 eV": 0.35, "0 to 1.5 eV": 0.43}, "shares_at_the_fermi_level_percent": {"Pd 4d": 37, "Bi 6p": 35, "Si 3p": 9, "Bi 6s": 3, "the rest": 15}, "states_at_the_fermi_level_per_eV_per_atom_of_its_element": {"Pd 4d": 0.19, "Si 3p": 0.28, "Bi 6s": 0.046, "Bi 6p": 0.53}}, "structure": {"cell": {"a": 3.841, "b": 7.224, "c": 12.199}, "sites": [["Pd", "4g", 0, 0.1967, 0], ["Pd", "8l", 0, 0.2925, 0.3375], ["Si", "2b", 0, 0.5, 0.5], ["Bi", "4j", 0.5, 0, 0.3516]], "relaxed_in": "r²SCAN", "starting_structure": "a calculated one from the Alexandria database"}, "ground_state": {"method": "r²SCAN", "program": "our DFT code", "energy_above_hull_meV_per_atom": 91, "magnetic_order": "none"}, "notes_on_the_results": {"notes": ["Within 1.5 eV of the Fermi level the density of states, per eV and atom and averaged over about 0.1 eV, is highest (0.67) at the lower end of that range. Within 1.5 eV of the Fermi level it is lowest (0.28) at −0.30 eV."]}, "run_times": {"this_property": ["Our DFT code, r²SCAN single point with density of states (9 atoms, 10×10×10 k-mesh, 18×18×18 k-mesh for the density of states): 96 s on 16 vCPUs (Intel Xeon)."]}}